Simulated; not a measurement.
{"formula": "Ag2Au4Al", "space_group": "Cmmm", "property": "plasma frequency and Fermi velocity", "method": {"name": "r²SCAN", "program": "The DFT code and BoltzTraP2 26.3.1", "known_error": "In our tests on 28 metals, its plasma frequencies missed the measured ones by 13% in the median and were mostly too high, most of all in the magnets Fe and FeSn, at 1.7 and 2.6 times the measured."}, "notes": ["BoltzTraP2 interpolated the bands from 2006 irreducible k-points. The sums over the Fermi surface are at 300 K, without spin–orbit coupling. The plasma frequency is Drude's, unscreened. All electrons are taken to have one mean free path λ, which isn't calculated. Correlations that make electrons heavier are left out."], "structure": {"cell": {"a": 2.936, "b": 28.557, "c": 2.899}, "sites": [["Ag", "4i", 0, 0.2083, 0], ["Au", "4i", 0, 0.0605, 0], ["Au", "4j", 0, 0.3628, 0.5], ["Al", "2c", 0.5, 0, 0.5]], "relaxed_in": "r²SCAN", "starting_structure": "a calculated one from the Alexandria database"}, "values": {"plasma_frequency_eV": 6.71, "rms_fermi_velocity_1e5_m_per_s": 11.0, "resistivity_times_mean_free_path_1e-16_ohm_m2": 12.7, "lowest_plasma_frequency_eV": 5.94, "highest_plasma_frequency_eV": 7.16, "resistivity_times_mean_free_path_along_best_axis_1e-16_ohm_m2": 10.8, "resistivity_times_mean_free_path_along_worst_axis_1e-16_ohm_m2": 18.0}, "ground_state": {"method": "r²SCAN", "program": "dft", "energy_above_hull_meV_per_atom": 83, "magnetic_order": "none"}, "notes_on_the_results": {"notes": ["The plasma frequency is 7.16 eV along a, 6.98 along c and 5.94 along b, with a root mean square of 6.71. On their own k-mesh, these sums have 0.25 states per eV and atom at the Fermi level.", "The resistivity times λ is 10.8 × 10⁻¹⁶ Ω m² along a, 11.4 along c and 18.0 along b, with a harmonic mean of 12.7."]}, "run_times": {"this_property": ["r²SCAN single point with band energies (7 atoms, 360 k-points, bands at 127 k-points): 20 s on 4 vCPUs (AMD EPYC).", "r²SCAN single point with band energies, 7 runs (7 atoms, 360 k-points): from 11 s (bands at 320 k-points) to 17 s (bands at 1,003 k-points) on 16 vCPUs (AMD EPYC), summing to 1.7 min.", "BoltzTraP2, band interpolation and Boltzmann transport, 4 runs (7 atoms, 7 bands): from 14 s (127 irreducible k-points) to 31 s (2,006 irreducible k-points) on 4 vCPUs (AMD EPYC), summing to 79 s.", "Together these used 34 vCPU-minutes."]}}